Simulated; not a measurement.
{"formula": "Ca2Cu6P5", "space_group": "I4/mmm", "property": "surface energy and work function", "of": {"face": "(0 0 1)", "terminations": ["half a plane of P, with 2 Cu at 1.28 Å, P at 2.57 Å and Ca at 3.76 Å beneath it as cut", "half a plane of P, with Ca at 1.19 Å beneath it as cut"]}, "method": {"name": "r²SCAN on a slab", "program": "dft", "known_error": "In our r²SCAN tests, work functions were 0.2 eV too low on average and up to 0.7 (37 faces of 16 crystals), and five elements' mean surface energies within 21% of measurement; compounds' are untested."}, "notes": ["The surface stress is rough: in our test on one face of a metal, it went from 0.8 to 1.9 N/m with the mesh and the thickness.", "The cut leaves half of one plane on each side, and a face that ends in a whole plane can have very different values.", "The cut breaks 12.6 Ca–P (3.06 Å), 12.6 Cu–P (2.37 Å) and 3.1 P–P (2.25 Å) bonds per nm², for the two new faces together.", "The slab's two sides differ, so its energy and stress are their means, and any pair of numbers is in the order of the terminations.", "The slab is bare and stoichiometric. A learned potential (PET-OMat) chose its cut and starting positions, from which r²SCAN relaxed it, with its middle held. A reconstruction may have been missed, and no other thickness was tried."], "structure": {"cell": {"a": 3.984, "c": 24.501}, "sites": [["Ca", "4e", 0, 0, 0.149], ["Cu", "4d", 0, 0.5, 0.25], ["Cu", "8g", 0, 0.5, 0.0536], ["P", "2a", 0, 0, 0], ["P", "4e", 0, 0, 0.3024], ["P", "4e", 0, 0, 0.3944]], "relaxed_in": "r²SCAN", "starting_structure": "a calculated one from the Materials Project", "slab": {"atoms": 26, "thickness_A": 12.3, "surface_cell": {"a": 5.63, "b": 5.63, "gamma": 90.0}}}, "values": {"mean_surface_energy_J_per_m2": 0.99, "work_function_eV": [5.69, 3.9], "mean_tensile_surface_stress_averaged_over_directions_N_per_m": 1.6, "outer_atoms_move_out_from_slab_middle_A": [{"P": 0.07}, {"P": -0.18}]}, "ground_state": {"method": "r²SCAN", "program": "dft", "energy_above_hull_meV_per_atom": 1, "magnetic_order": "none"}, "notes_on_the_results": {"notes": ["Another cut of this face gives 0.91 J/m², as the mean of its two sides."]}, "run_times": {"this_property": ["The learned potential PET-OMat, first guess at the structure, which DFT may not use (13 atoms): 14 s on 4 vCPUs (AMD EPYC).", "The learned potential PET-OMat, screening and relaxations of candidate slabs, 4 runs: from 30 s (at most 112 atoms, 1 face) to 4.4 min (at most 112 atoms, 13 faces) on 16 vCPUs, summing to 9.0 min.", "r²SCAN relaxation in a fixed cell (52 atoms, 20 k-points, cell with vacuum, 5 steps): 5 s on one H100 GPU.", "r²SCAN single point, 2 runs: 4.3 min (13 atoms, 1,050 k-points) and 7.4 min (52 atoms, 42 k-points, cell with vacuum) on 4 vCPUs (Intel Xeon).", "r²SCAN relaxation in a fixed cell, 3 runs (cell with vacuum): from 32 s (26 atoms, 49 k-points, 4 steps) to 69 s (39 atoms, 30 k-points, 6 steps) on 16 vCPUs (AMD EPYC), summing to 2.3 min.", "r²SCAN single point, 5 runs: from 33 s (26 atoms, 100 k-points, cell with vacuum) to 86 s (39 atoms, 70 k-points, cell with vacuum) on 16 vCPUs (AMD EPYC), summing to 4.6 min.", "Together these used 5.0 vCPU-hours and 5 s of an H100.", "These runs were for 4 cuts of its faces together."]}}